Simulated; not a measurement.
{"formula": "CaAcAgTe3", "space_group": "P2_1/m", "property": "point defect", "of": {"defect": "Te vacancy", "site": ["Te", "2e", 0.7505, 0.25, 0.9899]}, "method": {"name": "HSE06 supercell at one k-point, with the atoms held where r²SCAN+rVV10 left them after a search in PBEsol, and corrected for its size", "program": "VASP 6.6.1, with our DFT code for the band gap and the permittivities, and pydefect 0.10.1 for the correction", "known_error": "Seven anion vacancies' levels were 0.5 eV from measured ones on average."}, "notes": ["The remaining notes are on the crystal's structure and ground state.", "r²SCAN+rVV10 puts Cu's and Ag's filled d levels too high, so such a compound's gap is typically 0.6 to 1.1 eV too narrow, and can close.", "With spin–orbit coupling a gap in r²SCAN+rVV10 is usually too narrow, so it needn't be nearer the real one than the gap without."], "caution": "Some of these results are doubtful; see the notes after them.", "structure": {"cell": {"a": 9.079, "b": 4.47, "c": 9.881, "beta": 103.24}, "sites": [["Ag", "2e", 0.0786, 0.25, 0.0779], ["Ca", "2e", 0.6677, 0.25, 0.6609], ["Ac", "2e", 0.1873, 0.25, 0.7414], ["Te", "2e", 0.093, 0.25, 0.3696], ["Te", "2e", 0.5739, 0.25, 0.3353], ["Te", "2e", 0.7505, 0.25, 0.9899]], "relaxed_in": "r²SCAN+rVV10", "starting_structure": "a calculated one from the Alexandria database"}, "values": {"host_band_gap_eV": 1.48, "stable_charges": [2, 1, 0], "further_charges_may_be_stable": true, "transition_levels": [{"charges": "+2/+1", "above_valence_band_eV": 0.63, "below_conduction_band_eV": 0.85}, {"charges": "+1/0", "above_valence_band_eV": 0.74, "below_conduction_band_eV": 0.73}]}, "ground_state": {"method": "r²SCAN+rVV10", "program": "our DFT code", "energy_above_hull_meV_per_atom": 21, "magnetic_order": "none"}, "notes_on_the_results": {"notes": ["Charges from +2 to 0 were calculated, in a supercell of 48 atoms whose images lie 11.8 Å apart. There, at one mean-value k-point, away from Γ, VASP relaxed eight defect structures with PBEsol, and then, with r²SCAN+rVV10, the best at each charge that the defect held. A relaxation stops, often at its first step in the second functional, once it is predicted to gain under 4 meV more in the first or 8 meV in the second, and that gain is counted. One that runs out of steps may have up to 50 meV left. The size correction (after Kumagai and Oba) uses a static permittivity of 12.0 to 15.8 by axis. Of three sites it is on the one that is lowest at a charge of +2, by 0.01 and 0.26 eV in PBEsol. Its other charges were started only there, and on another site its levels may differ.", "VASP then ran HSE06 on three of the defect's structures and on the perfect cell, with the atoms held. Those are the states that were stable in r²SCAN or might become so, and the hybrid hasn't tested any other charge. The valence-band top is the perfect cell's highest level, moved by r²SCAN's step from its k-point to the true top, and the gap of 1.5 eV is HSE06's by our DFT code. These values leave out spin–orbit coupling, which narrows the ground state's gap by 0.21 eV.", "As the Fermi level rises through the gap, the defect's charge goes from +2 to +1, then 0. (+2/+1) lies 0.63 eV above the valence-band top and 0.85 eV below the conduction-band bottom. (+1/0) lies 0.74 eV above the valence-band top and 0.73 eV below the conduction-band bottom. No negative state was found to be stable in the gap.", "Counting from the valence-band top, the study from r²SCAN+rVV10's energies, in the same gap, has (+2/+1) at 0.49 eV; (+1/0) at 0.62 eV.", "At a charge of +2, its 3 nearest Ag (at first 2.89 Å away) move about 0.25 Å outwards, its nearest Ca (at first 3.16 Å away) moves about 0.2 Å outwards, and its 2 nearest Ac (at first 3.42 Å away) move about 0.25 Å outwards. At a charge of +1, with one unpaired electron and 59% of the atoms' spin on three Ag and two Te, its 3 nearest Ag (at first 2.89 Å away) move by up to 0.1 Å outwards and 0.3 Å inwards, its nearest Ca (at first 3.16 Å away) moves about 0.05 Å outwards, and its 2 nearest Ac (at first 3.42 Å away) move about 0.1 Å outwards. At a charge of 0, its 3 nearest Ag (at first 2.89 Å away) move by 0.1 to 0.4 Å inwards, its nearest Ca (at first 3.16 Å away) moves about 0.1 Å inwards, and its 2 nearest Ac (at first 3.42 Å away) move about 0.05 Å outwards.", "No run was made at a negative charge, since the search stops where PBEsol shows no level of the defect's own for more electrons, so such a state isn't ruled out.", "The charge +1 is stable by only 0.05 eV, which is within this method's error, so it may not be stable at all."]}, "run_times": {"this_property": ["Our DFT code, r²SCAN single point, 2 runs (12 atoms): 26 s (30 k-points) and 66 s (100 k-points) on 4 vCPUs (Intel Xeon).", "Our DFT code, r²SCAN single point with band energies (12 atoms, 30 k-points, bands at 68 k-points): 12 s on 16 vCPUs (AMD EPYC).", "Our DFT code, r²SCAN single point with band energies, 3 runs (12 atoms): from 30 s (30 k-points, bands at 20 k-points) to 34 s (48 k-points, bands at 4 k-points) on 4 vCPUs (Intel Xeon), summing to 98 s.", "Our DFT code, HSE06 single point with band energies (12 atoms, 30 k-points, bands at 3 k-points): 2.8 min on 32 vCPUs (Intel Xeon).", "Our DFT code, r²SCAN DFPT Γ-point phonons, permittivity and Born charges with their ground state (12 atoms, 72 k-points, 192-point k-mesh for the field's response in a reduced basis): 14 min on 16 vCPUs (AMD EPYC).", "pydefect, finite-size charge corrections, 10 runs: 2 to 3 s each on 4 vCPUs, summing to 23 s.", "Its runs, timed or not, include those on the perfect crystal, and the semilocal search for the defect's structures."]}}